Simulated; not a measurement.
{"film": "amorphous Nb₂O₅", "gas": "H₂O", "bond": "Nb–O", "reaction": "Nb–O + H₂O → Nb–OH + H–O", "method": "Plane-wave PAW DFT in VASP 6.6.1, at Γ, in fixed periodic cells with one molecule and no spin. The learned potential PET-MAD, with D3(BJ), proposed paths from each bond's roomiest sides, chose the bonds that DFT repeats, and chose the optimiser's steps. r²SCAN+rVV10 converged every minimum and saddle on its own forces at 400 eV, and relaxed down both sides of each saddle. Vibrations, and the energies that an outcome or a doubt quotes, are also at those settings. The other energies are single points at those structures, at 600 eV and with harder PAW datasets for most non-metals, in r²SCAN+rVV10, r²SCAN, rev-vdW-DF2 and PBE0-D3(BJ), of which the last three may prefer other structures. The top and the products were also tried as a triplet and with opposed spins, in r²SCAN+rVV10.", "cells": "The film is modelled by 6 periodic cells, with no surface, which were chosen from 8 for a low energy and a wide gap. First the learned potential PET-MAD-S 1.6 quenched them from the melt at a median of about 60 K/ps, with springs to keep hot anions from pairing. r²SCAN, in an earlier build of our DFT code, then aged each by keeping whichever of over 100 local disturbances lowered it, and r²SCAN+rVV10 relaxed it to zero stress. This record uses 3 of them, with their atoms relaxed again in VASP.", "atoms_in_a_cell": {"Nb": 30, "O": 75}, "check_against_measurements": "These reactions missed our check against the literature, which is thin, and covers only H₂O and H₂ at Si–O, Ge–O, Si–Si and Si–N. With zero-point energies, r²SCAN+rVV10's lowest energies of reaction were 0.5 to 1.6 eV under four measured enthalpies, in silica, a sodium silicate and amorphous silicon, with one sign right. That mean error of 1.1 eV, or 530% of their size, misses both our first mark of 35% and the looser 0.3 eV that replaced it. Looking afterwards, we found each measured value between our lowest and typical ones, so these quickly made cells' most strained bonds are probably weaker than those that such measurements see. Only two of three measured orders were right, as H₂ came out harder to free from silicon than from its nitride. Two barriers met their mark of 25% on average, which says little: H₂'s release from silicon was 36% too high, and SiO₂'s typical barrier for H₂O matched a value that a model only extrapolates from the growth of cracks.", "known_errors": "In 14 such reactions of small molecules, all four functionals put the top too low against CCSD(T), by 0.16 to 0.23 eV on average (12 to 18%). So their agreement doesn't bound the error, and a rate may be 10³ to 10⁴ times too high at 25 °C, though tunnelling would raise the true one. Their energies of reaction were 0.03 to 0.05 eV off (4 to 8%). At 26 bonds in films, none of them a sulphide or selenide, our second DFT code agreed in r²SCAN+rVV10 to about 0.01 eV (1 to 2%). So did a 2×2×2 mesh, but for In₂O₃ and silicon's Si–Si, where it was 0.05 to 0.08 eV higher (3 to 13%). The search can miss the molecule's lowest pose near a bond, which leaves a barrier too low. The rest is by the learned potential. In a cell twice as wide, tops moved by 0.05 eV on average (3%) and products by 0.08 eV (13%), mostly down. The choice of random bonds leaves a typical value unsure by about 0.2 eV (11% of a top, and 27% of an energy of reaction), and a lowest value depends on these cells' few most strained bonds. The search is less sure in a film with a metal. In three of six such cases, twice the effort found a top or products 0.3 to 0.4 eV lower (about half the lowest values' mean size). It moved medians by up to 0.4 eV (45% of their mean size) for H₂O, and by up to 1.9 eV (160%) for HBr in Al₂O₃, so a large molecule's typical values in a dense film mean little.", "definitions": "The molecule H–Y splits across one of the film's bonds M–X, to give M–Y and X–H. Here M is Nb, X is O, and Y is the molecule's O. At a metal, Y usually ends among several cations, of which M is only one and needn't be the nearest, so a film's different bonds can give much the same products. Energies over the free gas include the strain of making room in a cell of fixed volume, which a surface would spare, and which can outweigh the bonds' own energies in a dense film or for a large molecule. The molecule reacts alone, inside the film. A second molecule, a surface, a charge or a radical can lower the barrier greatly. Other reactions, as where H goes to an atom that isn't bonded to M, weren't searched, and may be easier or end lower. These products too may lie lower once they have moved further apart. The top is the path's highest saddle, and the barrier counts from the lowest minimum found before it, which is usually the intact molecule near the bond or bound to M. Its way through the film to that minimum isn't included, and may be the slower step. The potential also proposed other forms of the molecule and of the products near the path's two ends, and the ways between those and the path weren't followed. The energy of reaction is that of the products' lowest form found. Where the film relaxed lower once the gas was taken away, energies count from that. Rates are for one bond, by harmonic transition-state theory, with no tunnelling or back reaction. Only the molecule, M, X and X's own H vibrate, none more softly than 60 cm⁻¹. A prefactor goes with the barrier as given, and so holds the zero-point term. The rate at 1 bar is the rate once there times the chance that a molecule is there, in equilibrium with an ideal gas, and free energies have each gas at 1 bar. The film needn't last at these temperatures.", "search": "The cells have 515 such bonds. The potential searched 24 at random, and 24 more whose tops or products were their cell's lowest in a quicker look at the rest. At the random ones it found a saddle at 22 and products that didn't last at 2. Those counts aren't DFT's.", "summary_eV": {"the lowest top over the free gas": {"r²SCAN+rVV10": -0.42, "r²SCAN": -0.14, "rev-vdW-DF2": -0.23, "PBE0-D3(BJ)": -0.23, "note": "Of the 6 bonds studied, the molecule splits at another bond first at 2. M and X stay bonded."}, "the barrier at the bond with the lowest top": {"r²SCAN+rVV10": 0.72, "r²SCAN": 0.72, "rev-vdW-DF2": 0.67, "PBE0-D3(BJ)": 0.76, "note": "Of the 6 bonds studied, the molecule splits at another bond first at 2. M and X stay bonded."}, "the lowest energy of reaction": {"r²SCAN+rVV10": -1.4, "r²SCAN": -1.13, "rev-vdW-DF2": -1.11, "PBE0-D3(BJ)": -1.32, "note": "M and X stay bonded."}, "a typical top over the free gas": {"r²SCAN+rVV10": 0.49, "r²SCAN": 0.75, "rev-vdW-DF2": 0.61, "PBE0-D3(BJ)": 0.74, "note": "It's over 3 bonds. M and X stay bonded at 3 of them."}, "a typical barrier": {"note": "None is given at a metal, where it would mostly measure dragging a bound molecule from another cation to a crowded bond."}, "a typical energy of reaction": {"r²SCAN+rVV10": -0.27, "r²SCAN": 0.0, "rev-vdW-DF2": -0.12, "PBE0-D3(BJ)": -0.01, "note": "It's over 3 bonds. M and X stay bonded at 3 of them."}}, "methods_agree_on": {"the sign of the lowest energy of reaction": true, "the sign of a typical energy of reaction": false, "the order of the bonds' tops": false, "the order of their energies of reaction": true}, "bonds": [{"cell": 1, "atoms_M_and_X": [18, 33], "chosen_for": "being typical", "outcome": "The path has one saddle. The barrier counts from another minimum of the molecule's, which lies 0.22 eV under the path's start. The molecule rests on another atom than M, and the barrier includes its move from there, where it may split more easily. The products' lowest form is 0.13 eV under the path's own end. M and X stay bonded in the products.", "over_the_free_gas_and_the_bare_film_eV": {"before the top": {"r²SCAN+rVV10": -0.93, "r²SCAN": -0.66, "rev-vdW-DF2": -0.76, "PBE0-D3(BJ)": -0.77}, "top": {"r²SCAN+rVV10": 0.61, "r²SCAN": 0.89, "rev-vdW-DF2": 0.77, "PBE0-D3(BJ)": 0.78}, "products": {"r²SCAN+rVV10": -0.39, "r²SCAN": -0.09, "rev-vdW-DF2": -0.23, "PBE0-D3(BJ)": -0.18}}, "barrier_eV": {"r²SCAN+rVV10": 1.54, "r²SCAN": 1.56, "rev-vdW-DF2": 1.53, "PBE0-D3(BJ)": 1.55}, "r²SCAN+rVV10": {"zero-point_energies_to_add_eV": {"before the top": 0.12, "top": 0.01, "products": 0.09}, "top's_imaginary_wavenumber_with_the_rest_of_the_film_held_per_cm": 985, "bare_film": {"M's_neighbours_Å": "O 1.89, O 1.98, O 2.03, O 2.05, O 2.10, O 2.12, O 2.25", "X's_neighbours_Å": "Nb 1.85, Nb 2.05", "angles_at_X_from_M_degrees": [110], "distances_Å": {"M–X": 2.05}, "Bader_charges": {"M": 2.85, "X": -1.05}, "gap_at_Γ_eV": {"r²SCAN+rVV10": 3.07, "PBE0-D3(BJ)": 4.86}}, "before the top": {"distances_Å": {"M–X": 2.06, "M–Y": 4.41, "Y–H": 0.99, "X–H": 5.11}, "Bader_charges": {"M": 2.85, "X": -1.05, "Y": -1.27, "H": 0.67}, "Y's_neighbours_Å": "H 0.98, H 0.99, Nb 2.42", "other_bonds_changed": {"made": {"Nb–O(Y)": 1}}, "gap_at_Γ_eV": {"r²SCAN+rVV10": 3.06, "PBE0-D3(BJ)": 4.85}}, "top": {"distances_Å": {"M–X": 2.09, "M–Y": 2.41, "Y–H": 1.23, "X–H": 1.22}, "Bader_charges": {"M": 2.84, "X": -1.16, "Y": -1.24, "H": 0.62}, "other_bonds_changed": {"made": {"Nb–O(Y)": 1}}, "gap_at_Γ_eV": {"r²SCAN+rVV10": 3.13, "PBE0-D3(BJ)": 4.91}}, "products": {"distances_Å": {"M–X": 2.14, "M–Y": 2.2, "Y–H": 3.66, "X–H": 0.97}, "Bader_charges": {"M": 2.89, "X": -1.24, "Y": -1.24, "H": 0.66}, "Y's_neighbours_Å": "H 0.99, Nb 1.99, Nb 2.20", "other_bonds_changed": {"made": {"Nb–O": 1, "Nb–O(Y)": 1}}, "gap_at_Γ_eV": {"r²SCAN+rVV10": 3.06, "PBE0-D3(BJ)": 4.86}}, "atoms_about_M_at_the_top_Å": "Nb(M) 0.00 0.00 0.00; O 1.27 1.35 -0.10; O 0.95 -1.73 0.07; O -1.84 -0.62 -0.69; O(X) -1.10 0.96 1.49; O -0.97 1.47 -1.29; H(H) -1.43 -0.20 1.66; O 0.50 -0.81 -1.99; O 0.81 -0.38 2.06; O(Y) -1.23 -1.41 1.51; H -2.05 -1.87 1.24; Nb 0.58 -2.48 1.93; Nb 0.05 1.12 3.13; O -3.77 0.63 1.85; O -0.18 3.04 3.07; O -1.63 0.30 4.02; O -0.79 -3.78 2.60; O -3.28 -1.77 2.87", "rates": {"25 °C": {"log10_prefactor_per_s": 14.3, "log10_rate_once_there_per_s": -11.7, "log10_rate_at_1_bar_per_s": -11.7, "its_range_over_the_methods": [-12.0, -11.5], "free_energy_of_reaction_eV": 0.16}, "400 °C": {"log10_prefactor_per_s": 13.3, "log10_rate_once_there_per_s": 1.8, "log10_rate_at_1_bar_per_s": 0.0, "its_range_over_the_methods": [-2.2, 0.0], "free_energy_of_reaction_eV": 0.8}, "900 °C": {"log10_prefactor_per_s": 13.0, "log10_rate_once_there_per_s": 6.4, "log10_rate_at_1_bar_per_s": 2.0, "its_range_over_the_methods": [0.8, 2.0], "free_energy_of_reaction_eV": 1.61}}}}, {"cell": 2, "atoms_M_and_X": [3, 61], "chosen_for": "a low top", "outcome": "By DFT, the molecule splits at another bond first, so only these products are given, as DFT relaxed them from the potential's. M and X stay bonded in the products.", "over_the_free_gas_and_the_bare_film_eV": {"products": {"r²SCAN+rVV10": -1.4, "r²SCAN": -1.13, "rev-vdW-DF2": -1.11, "PBE0-D3(BJ)": -1.32}}, "r²SCAN+rVV10": {"zero-point_energies_to_add_eV": {"products": 0.14}, "bare_film": {"M's_neighbours_Å": "O 1.84, O 1.86, O 1.88, O 1.88, O 2.49", "X's_neighbours_Å": "Nb 1.88, Nb 2.03", "angles_at_X_from_M_degrees": [99], "distances_Å": {"M–X": 1.88}, "Bader_charges": {"M": 2.7, "X": -1.07}, "gap_at_Γ_eV": {"r²SCAN+rVV10": 3.1, "PBE0-D3(BJ)": 4.87}}, "products": {"distances_Å": {"M–X": 2.22, "M–Y": 1.98, "Y–H": 2.72, "X–H": 0.98}, "Bader_charges": {"M": 2.77, "X": -1.23, "Y": -1.23, "H": 0.66}, "Y's_neighbours_Å": "H 0.99, Nb 1.98, Nb 2.10", "other_bonds_changed": {"made": {"Nb–O(Y)": 1}}, "gap_at_Γ_eV": {"r²SCAN+rVV10": 3.13, "PBE0-D3(BJ)": 4.91}}, "atoms_about_M_in_the_products_Å": "Nb(M) 0.00 0.00 0.00; O 1.03 -0.32 1.47; O 0.00 -1.65 -0.79; O -1.73 0.29 0.76; O(Y) 1.37 0.80 -1.18; O(X) -0.78 1.80 -1.04; O -0.29 2.08 1.43; H 1.28 1.77 -1.35; H(H) -1.05 1.75 -1.98; O 2.72 -1.19 -0.66; Nb -2.29 2.24 0.19; O 2.63 2.03 0.81; Nb 2.73 -0.09 -2.51; O -3.14 1.83 -1.51; O 1.31 0.90 -3.69; O 1.15 3.43 -2.14; O 3.52 1.70 -1.85; O -2.55 0.00 -3.76; O -0.94 2.84 -3.86", "rates": {"25 °C": {"free_energy_of_reaction_eV": -0.8}, "400 °C": {"free_energy_of_reaction_eV": -0.14}, "900 °C": {"free_energy_of_reaction_eV": 0.7}}}}, {"cell": 2, "atoms_M_and_X": [7, 61], "chosen_for": "a low top", "outcome": "By DFT, the molecule splits at another bond first, so only these products are given, as DFT relaxed them from the potential's. In the settled film from which these energies count, M and X have parted with no gas.", "over_the_free_gas_and_the_bare_film_eV": {"products": {"r²SCAN+rVV10": -1.06, "r²SCAN": -0.8, "rev-vdW-DF2": -0.81, "PBE0-D3(BJ)": -1.05}}, "r²SCAN+rVV10": {"zero-point_energies_to_add_eV": {"products": 0.06}, "film_relaxed_lower_by_eV": 0.16, "bare_film": {"M's_neighbours_Å": "O 1.92, O 1.97, O 1.97, O 1.97, O 2.02, O 2.15", "X's_neighbours_Å": "Nb 1.79, Nb 2.09", "angles_at_X_from_M_degrees": [55, 167], "distances_Å": {"M–X": 3.99}, "Bader_charges": {"M": 2.81, "X": -1.05}, "gap_at_Γ_eV": {"r²SCAN+rVV10": 3.06, "PBE0-D3(BJ)": 4.87}}, "products": {"distances_Å": {"M–X": 3.73, "M–Y": 1.82, "Y–H": 2.43, "X–H": 0.98}, "Bader_charges": {"M": 2.86, "X": -1.24, "Y": -1.16, "H": 0.67}, "Y's_neighbours_Å": "H 1.02, Nb 1.82", "other_bonds_changed": {"made": {"Nb–O": 1, "Nb–O(X)": 1}, "parted": {"Nb–O": 2}}, "gap_at_Γ_eV": {"r²SCAN+rVV10": 3.11, "PBE0-D3(BJ)": 4.89}}, "atoms_about_M_in_the_products_Å": "Nb(M) 0.00 0.00 0.00; O(Y) 1.34 0.98 -0.75; O -0.88 -0.42 -1.65; O 0.48 -1.96 -0.09; O -1.08 1.71 0.25; O -0.35 0.08 2.05; O -1.89 -0.99 0.50; O 1.89 -0.54 1.33; H 1.97 1.73 -0.46; Nb 2.19 -2.53 0.30; H(H) 3.09 -0.63 -1.26; O(X) 3.17 -1.60 -1.14; O 2.88 2.87 -0.31; O 3.35 1.15 -2.42; O 1.35 2.98 -2.91; O 3.70 -2.33 1.57; O 2.26 -4.17 -0.50; O 4.83 -0.18 0.63; Nb 3.14 0.20 -4.12; O 3.46 -1.54 -3.72; O 5.62 -0.68 -1.89; Nb 4.86 -2.41 -2.52; O 4.89 -3.51 -0.73", "rates": {"25 °C": {"free_energy_of_reaction_eV": -0.56}, "400 °C": {"free_energy_of_reaction_eV": 0.06}, "900 °C": {"free_energy_of_reaction_eV": 0.84}}}}, {"cell": 2, "atoms_M_and_X": [16, 91], "chosen_for": "a low top and low products", "outcome": "The path has one saddle. The products' lowest form is 0.10 eV under the path's own end. M and X stay bonded in the products.", "over_the_free_gas_and_the_bare_film_eV": {"before the top": {"r²SCAN+rVV10": -1.14, "r²SCAN": -0.86, "rev-vdW-DF2": -0.9, "PBE0-D3(BJ)": -0.99}, "top": {"r²SCAN+rVV10": -0.42, "r²SCAN": -0.14, "rev-vdW-DF2": -0.23, "PBE0-D3(BJ)": -0.23}, "products": {"r²SCAN+rVV10": -1.4, "r²SCAN": -1.12, "rev-vdW-DF2": -1.13, "PBE0-D3(BJ)": -1.27}}, "barrier_eV": {"r²SCAN+rVV10": 0.72, "r²SCAN": 0.72, "rev-vdW-DF2": 0.67, "PBE0-D3(BJ)": 0.76}, "r²SCAN+rVV10": {"zero-point_energies_to_add_eV": {"before the top": 0.1, "top": -0.02, "products": 0.1}, "top's_imaginary_wavenumber_with_the_rest_of_the_film_held_per_cm": 988, "film_relaxed_lower_by_eV": 0.04, "bare_film": {"M's_neighbours_Å": "O 1.86, O 1.86, O 1.90, O 1.94, O 2.12", "X's_neighbours_Å": "Nb 1.86, Nb 2.05", "angles_at_X_from_M_degrees": [110], "distances_Å": {"M–X": 1.86}, "Bader_charges": {"M": 2.8, "X": -1.09}, "gap_at_Γ_eV": {"r²SCAN+rVV10": 3.1, "PBE0-D3(BJ)": 4.89}}, "before the top": {"distances_Å": {"M–X": 1.88, "M–Y": 2.12, "Y–H": 1.02, "X–H": 2.46}, "Bader_charges": {"M": 2.85, "X": -1.07, "Y": -1.32, "H": 0.69}, "Y's_neighbours_Å": "H 0.97, H 1.02, Nb 2.12", "other_bonds_changed": {"made": {"Nb–O": 2}, "parted": {"Nb–O": 2}}, "gap_at_Γ_eV": {"r²SCAN+rVV10": 3.06, "PBE0-D3(BJ)": 4.86}}, "top": {"distances_Å": {"M–X": 2.06, "M–Y": 2.24, "Y–H": 1.19, "X–H": 1.27}, "Bader_charges": {"M": 2.82, "X": -1.16, "Y": -1.31, "H": 0.63}, "other_bonds_changed": {"made": {"Nb–O": 2, "Nb–O(Y)": 1}, "parted": {"Nb–O": 2}}, "gap_at_Γ_eV": {"r²SCAN+rVV10": 3.04, "PBE0-D3(BJ)": 4.85}}, "products": {"distances_Å": {"M–X": 2.1, "M–Y": 2.06, "Y–H": 3.43, "X–H": 0.97}, "Bader_charges": {"M": 2.86, "X": -1.25, "Y": -1.21, "H": 0.64}, "Y's_neighbours_Å": "H 0.97, Nb 2.06, Nb 2.14", "other_bonds_changed": {"made": {"Nb–O": 2, "Nb–O(Y)": 1}, "parted": {"Nb–O": 2}}, "gap_at_Γ_eV": {"r²SCAN+rVV10": 3.05, "PBE0-D3(BJ)": 4.84}}, "atoms_about_M_at_the_top_Å": "Nb(M) 0.00 0.00 0.00; O -1.76 0.46 -0.28; O 0.39 1.40 1.15; O 0.24 -1.49 1.33; O(X) 0.25 0.21 -2.03; O 2.04 0.33 -0.51; H(H) 0.40 -1.05 -1.90; O(Y) 0.46 -1.90 -1.08; O -1.36 -0.12 2.64; H -0.02 -2.72 -1.39; Nb 1.88 -2.57 0.64; Nb 2.18 0.76 -2.45; O 3.05 -2.02 -0.77; O 1.73 2.56 -2.15; O 0.88 -4.14 0.35; O -0.35 -1.83 -3.90; O 1.96 -0.56 -3.84; O -0.24 -4.07 -2.24", "rates": {"25 °C": {"log10_prefactor_per_s": 14.5, "log10_rate_once_there_per_s": 2.3, "log10_rate_at_1_bar_per_s": 2.3, "its_range_over_the_methods": [1.7, 3.1], "free_energy_of_reaction_eV": -0.85}, "400 °C": {"log10_prefactor_per_s": 13.4, "log10_rate_once_there_per_s": 8.0, "log10_rate_at_1_bar_per_s": 7.6, "its_range_over_the_methods": [5.8, 7.6], "free_energy_of_reaction_eV": -0.24}, "900 °C": {"log10_prefactor_per_s": 13.1, "log10_rate_once_there_per_s": 10.0, "log10_rate_at_1_bar_per_s": 6.5, "its_range_over_the_methods": [5.3, 6.5], "free_energy_of_reaction_eV": 0.53}}}}, {"cell": 3, "atoms_M_and_X": [24, 67], "chosen_for": "being typical", "outcome": "The path has one saddle. The barrier counts from another minimum of the molecule's, which lies 0.49 eV under the path's start. The molecule rests on another atom than M, and the barrier includes its move from there, where it may split more easily. With the rest of the film held, the reacting atoms have no unstable vibration at the top, so their softest stands in for it, and any rate is rougher. M and X stay bonded in the products.", "over_the_free_gas_and_the_bare_film_eV": {"before the top": {"r²SCAN+rVV10": -0.87, "r²SCAN": -0.62, "rev-vdW-DF2": -0.71, "PBE0-D3(BJ)": -0.67}, "top": {"r²SCAN+rVV10": 0.46, "r²SCAN": 0.72, "rev-vdW-DF2": 0.57, "PBE0-D3(BJ)": 0.69}, "products": {"r²SCAN+rVV10": 0.15, "r²SCAN": 0.42, "rev-vdW-DF2": 0.3, "PBE0-D3(BJ)": 0.42}}, "barrier_eV": {"r²SCAN+rVV10": 1.33, "r²SCAN": 1.34, "rev-vdW-DF2": 1.28, "PBE0-D3(BJ)": 1.36}, "r²SCAN+rVV10": {"zero-point_energies_to_add_eV": {"before the top": 0.12, "top": 0.08, "products": 0.12}, "bare_film": {"M's_neighbours_Å": "O 1.79, O 1.93, O 1.97, O 2.00, O 2.07, O 2.34", "X's_neighbours_Å": "Nb 1.87, Nb 2.00", "angles_at_X_from_M_degrees": [163], "distances_Å": {"M–X": 2.0}, "Bader_charges": {"M": 2.87, "X": -1.13}, "gap_at_Γ_eV": {"r²SCAN+rVV10": 3.3, "PBE0-D3(BJ)": 5.09}}, "before the top": {"distances_Å": {"M–X": 2.0, "M–Y": 5.72, "Y–H": 1.0, "X–H": 4.63}, "Bader_charges": {"M": 2.87, "X": -1.13, "Y": -1.3, "H": 0.68}, "Y's_neighbours_Å": "H 0.99, H 1.00, Nb 2.14", "other_bonds_changed": {"made": {"Nb–O(Y)": 1, "Nb–O": 1}}, "gap_at_Γ_eV": {"r²SCAN+rVV10": 3.29, "PBE0-D3(BJ)": 5.08}}, "top": {"distances_Å": {"M–X": 2.17, "M–Y": 2.6, "Y–H": 1.41, "X–H": 1.05}, "Bader_charges": {"M": 2.86, "X": -1.27, "Y": -1.26, "H": 0.65}, "other_bonds_changed": {"made": {"Nb–O(Y)": 1, "Nb–O": 1}}, "gap_at_Γ_eV": {"r²SCAN+rVV10": 3.19, "PBE0-D3(BJ)": 4.97}}, "products": {"distances_Å": {"M–X": 2.18, "M–Y": 2.19, "Y–H": 2.33, "X–H": 0.97}, "Bader_charges": {"M": 2.86, "X": -1.26, "Y": -1.29, "H": 0.62}, "Y's_neighbours_Å": "H 0.97, Nb 2.19, Nb 2.25, Nb 2.35", "other_bonds_changed": {"made": {"Nb–O(Y)": 2, "Nb–O": 1}}, "gap_at_Γ_eV": {"r²SCAN+rVV10": 3.17, "PBE0-D3(BJ)": 4.95}}, "atoms_about_M_at_the_top_Å": "Nb(M) 0.00 0.00 0.00; O 0.32 -1.44 1.01; O 0.03 -0.80 -1.74; O 1.87 0.31 -0.36; O -2.13 -0.38 0.00; O(X) -0.28 1.12 1.84; O -1.23 1.60 -1.12; H(H) 0.02 1.96 1.29; O(Y) 0.57 2.53 0.13; H 1.42 2.92 0.41; Nb -0.18 3.16 -1.74; O -1.09 -0.22 3.98; Nb -0.54 1.65 3.76; O 1.48 4.12 -1.44; O 0.59 3.19 3.30; O -1.42 4.39 -0.45; O -2.24 2.32 3.70", "rates": {"25 °C": {"log10_prefactor_per_s": 13.2, "log10_rate_once_there_per_s": -9.4, "log10_rate_at_1_bar_per_s": -9.4, "its_range_over_the_methods": [-9.8, -8.6], "free_energy_of_reaction_eV": 0.73}, "400 °C": {"log10_prefactor_per_s": 12.8, "log10_rate_once_there_per_s": 2.8, "log10_rate_at_1_bar_per_s": 0.4, "its_range_over_the_methods": [-1.5, 0.4], "free_energy_of_reaction_eV": 1.36}, "900 °C": {"log10_prefactor_per_s": 12.7, "log10_rate_once_there_per_s": 6.9, "log10_rate_at_1_bar_per_s": 2.1, "its_range_over_the_methods": [1.0, 2.1], "free_energy_of_reaction_eV": 2.16}}}}, {"cell": 3, "atoms_M_and_X": [30, 74], "chosen_for": "being typical", "outcome": "The path has one saddle. The barrier counts from another minimum of the molecule's, which lies 1.06 eV under the path's start. The molecule rests on another atom than M, and the barrier includes its move from there, where it may split more easily. The products' lowest form is 0.16 eV under the path's own end. M and X stay bonded in the products.", "over_the_free_gas_and_the_bare_film_eV": {"before the top": {"r²SCAN+rVV10": -1.07, "r²SCAN": -0.82, "rev-vdW-DF2": -0.97, "PBE0-D3(BJ)": -0.83}, "top": {"r²SCAN+rVV10": 0.39, "r²SCAN": 0.65, "rev-vdW-DF2": 0.5, "PBE0-D3(BJ)": 0.76}, "products": {"r²SCAN+rVV10": -0.59, "r²SCAN": -0.32, "rev-vdW-DF2": -0.44, "PBE0-D3(BJ)": -0.27}}, "barrier_eV": {"r²SCAN+rVV10": 1.46, "r²SCAN": 1.47, "rev-vdW-DF2": 1.47, "PBE0-D3(BJ)": 1.59}, "r²SCAN+rVV10": {"zero-point_energies_to_add_eV": {"before the top": 0.1, "top": 0.0, "products": 0.12}, "top's_imaginary_wavenumber_with_the_rest_of_the_film_held_per_cm": 438, "bare_film": {"M's_neighbours_Å": "O 1.71, O 1.91, O 1.98, O 2.07, O 2.22", "X's_neighbours_Å": "Nb 1.91, Nb 2.01", "angles_at_X_from_M_degrees": [151], "distances_Å": {"M–X": 1.91}, "Bader_charges": {"M": 2.7, "X": -1.18}, "gap_at_Γ_eV": {"r²SCAN+rVV10": 3.3, "PBE0-D3(BJ)": 5.09}}, "before the top": {"distances_Å": {"M–X": 1.88, "M–Y": 3.95, "Y–H": 0.97, "X–H": 5.33}, "Bader_charges": {"M": 2.72, "X": -1.18, "Y": -1.32, "H": 0.66}, "Y's_neighbours_Å": "H 0.97, H 1.01, Nb 2.47, Nb 2.48", "other_bonds_changed": {"made": {"Nb–O(Y)": 2}}, "gap_at_Γ_eV": {"r²SCAN+rVV10": 3.27, "PBE0-D3(BJ)": 5.06}}, "top": {"distances_Å": {"M–X": 2.17, "M–Y": 2.17, "Y–H": 1.17, "X–H": 1.23}, "Bader_charges": {"M": 2.7, "X": -1.22, "Y": -1.28, "H": 0.61}, "other_bonds_changed": {"made": {"Nb–O(X)": 1, "Nb–O": 1}, "parted": {"Nb–O(X)": 1}}, "gap_at_Γ_eV": {"r²SCAN+rVV10": 3.27, "PBE0-D3(BJ)": 5.06}}, "products": {"distances_Å": {"M–X": 2.15, "M–Y": 2.08, "Y–H": 3.09, "X–H": 0.98}, "Bader_charges": {"M": 2.7, "X": -1.3, "Y": -1.26, "H": 0.66}, "Y's_neighbours_Å": "H 0.97, Nb 2.08, Nb 2.21", "other_bonds_changed": {"made": {"Nb–O(Y)": 1, "Nb–O(X)": 1, "Nb–O": 1}, "parted": {"Nb–O(X)": 1, "Nb–O": 1}}, "gap_at_Γ_eV": {"r²SCAN+rVV10": 3.26, "PBE0-D3(BJ)": 5.05}}, "atoms_about_M_at_the_top_Å": "Nb(M) 0.00 0.00 0.00; O -1.48 0.70 -0.45; O 1.51 1.29 -0.41; O 0.17 -2.05 -0.35; O 0.56 -0.27 -2.03; O(X) 0.46 0.82 1.95; O(Y) -1.01 -0.93 1.68; H(H) -0.37 -0.07 2.15; H -1.92 -0.57 1.69; O 2.99 0.70 2.62; Nb 1.51 1.66 3.40; O -2.10 0.46 3.64; O -1.68 -3.62 1.85; O -3.59 -1.74 2.06; O 1.09 -0.42 4.54; O -0.05 1.81 4.51; Nb -0.82 -0.20 4.83; O -1.16 -2.06 4.33; Nb -2.53 -2.76 3.24", "rates": {"25 °C": {"log10_prefactor_per_s": 14.1, "log10_rate_once_there_per_s": -10.5, "log10_rate_at_1_bar_per_s": -10.5, "its_range_over_the_methods": [-12.7, -10.5], "free_energy_of_reaction_eV": -0.01}, "400 °C": {"log10_prefactor_per_s": 13.4, "log10_rate_once_there_per_s": 2.5, "log10_rate_at_1_bar_per_s": 1.7, "its_range_over_the_methods": [-1.0, 1.7], "free_energy_of_reaction_eV": 0.62}, "900 °C": {"log10_prefactor_per_s": 13.1, "log10_rate_once_there_per_s": 6.9, "log10_rate_at_1_bar_per_s": 3.2, "its_range_over_the_methods": [1.6, 3.2], "free_energy_of_reaction_eV": 1.43}}}}], "run_times": ["r²SCAN+rVV10 relaxation of the film alone, in VASP, 3 runs (105 atoms): 1,381 to 1,860 s each on 16 vCPUs (AMD EPYC).", "a search for the reaction's paths with the learned potential PET-MAD and D3(BJ), 3 runs (108 atoms): 7,113 to 8,782 s each on 8 vCPUs (AMD EPYC).", "r²SCAN+rVV10 search for the saddle and its two sides, in VASP, with the learned potential PET-MAD choosing the steps, 6 runs (108 atoms): 2,504 to 6,946 s each on 16 vCPUs (AMD EPYC, Intel Xeon).", "r²SCAN+rVV10 relaxation of the products, in VASP, with the learned potential PET-MAD choosing the steps, 6 runs (108 atoms): 481 to 1,525 s each on 16 vCPUs (AMD EPYC, Intel Xeon).", "single points in r²SCAN+rVV10, then rev-vdW-DF2, then r²SCAN, then PBE0-D3(BJ), in VASP, 20 runs (3 to 108 atoms): 158 to 6,088 s each on 16 vCPUs (AMD EPYC, Intel Xeon).", "r²SCAN+rVV10 vibrations of the reacting atoms, by finite differences, in VASP, 20 runs (105 to 108 atoms): 1,204 to 5,009 s each on 16 vCPUs (AMD EPYC, Intel Xeon).", "r²SCAN+rVV10 single points with no spin, opposed spins and as a triplet, in VASP, 10 runs (108 atoms): 1,170 to 2,453 s each on 16 vCPUs (AMD EPYC, Intel Xeon).", "r²SCAN+rVV10 relaxation of the film once the gas is taken out, in VASP, with the learned potential PET-MAD choosing the steps, 6 runs (105 atoms): 517 to 2,200 s each on 16 vCPUs (AMD EPYC, Intel Xeon).", "r²SCAN+rVV10 relaxation and vibrations of the free gas, in VASP (3 atoms): 507 s on 16 vCPUs (Intel Xeon)."]}